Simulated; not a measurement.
{"formula": "CsGaTe2", "space_group": "C2/c", "property": "electric field gradients and quadrupole couplings", "method": {"name": "r²SCAN+rVV10", "program": "dft", "known_error": "In our tests on 74 crystals, 83 quadrupole couplings of various elements lay typically 10% from the measured ones, and within 25% four times in five, though small ones can be far off."}, "notes": ["The gradients are for atoms at rest. Vzz is the tensor's principal value of largest size. A coupling is the size of eQVzz/h, for the isotope's tabulated quadrupole moment Q (Stone, IAEA, INDC(NDS)-0833, 2021). A site's number counts its element's sites in the structure's order.", "Spin–orbit coupling is left out, which can move the gradients at and beside Te. In our tests it moved some heavy elements' by next to nothing, and Bi's in Bi₂Se₃ by over half.", "The remaining notes are on the crystal's structure and ground state.", "The gap in r²SCAN+rVV10 is typically 20 to 30% too narrow, by our tests.", "With spin–orbit coupling a gap in r²SCAN+rVV10 is usually too narrow, so it needn't be nearer the real one than the gap without."], "caution": "The crystal's structure or ground state is in some doubt; see the notes after the results.", "values": {"sites": {"Cs1": {"Vzz_1e21_V_per_m2": 6.3, "asymmetry": 0.22, "isotope": "133Cs", "quadrupole_coupling_size_MHz": 0.523, "highest_NQR_line_MHz": 0.111}, "Cs2": {"Vzz_1e21_V_per_m2": 6.66, "asymmetry": 0.1, "isotope": "133Cs", "quadrupole_coupling_size_MHz": 0.553, "highest_NQR_line_MHz": 0.118}, "Ga1": {"Vzz_1e21_V_per_m2": 1.81, "asymmetry": 0.79, "Vzz_axis": "at 81° to its shortest bond (to Te)", "isotope": "69Ga", "quadrupole_coupling_size_MHz": 7.49, "highest_NQR_line_MHz": 4.12}, "Ga2": {"Vzz_1e21_V_per_m2": 1.92, "asymmetry": 0.78, "Vzz_axis": "at 82° to its shortest bond (to Te)", "isotope": "69Ga", "quadrupole_coupling_size_MHz": 7.93, "highest_NQR_line_MHz": 4.35}, "Te1": {"Vzz_1e21_V_per_m2": -40.3, "asymmetry": 0.45}, "Te2": {"Vzz_1e21_V_per_m2": -40.2, "asymmetry": 0.46}, "Te3": {"Vzz_1e21_V_per_m2": -40.1, "asymmetry": 0.52}, "Te4": {"Vzz_1e21_V_per_m2": -36.9, "asymmetry": 0.69}, "Te5": {"Vzz_1e21_V_per_m2": -40.2, "asymmetry": 0.46}}}, "structure": {"cell": {"a": 11.857, "b": 11.857, "c": 17.959, "beta": 99.49}, "sites": [["Cs", "8f", 0.0375, 0.1872, 0.4001], ["Cs", "8f", 0.2143, 0.4374, 0.1067], ["Ga", "8f", 0.1038, 0.1887, 0.6703], ["Ga", "8f", 0.1438, 0.4365, 0.8291], ["Te", "4e", 0, 0.4259, 0.25], ["Te", "4e", 0, 0.9485, 0.25], ["Te", "8f", 0.0433, 0.313, 0.9213], ["Te", "8f", 0.2077, 0.0622, 0.5802], ["Te", "8f", 0.2388, 0.1875, 0.2503]], "relaxed_in": "r²SCAN+rVV10", "starting_structure": "a measured one from the Crystallography Open Database"}, "ground_state": {"method": "r²SCAN+rVV10", "program": "dft", "energy_above_hull_meV_per_atom": 0, "magnetic_order": "none"}, "notes_on_the_results": {"notes": ["By Löwdin's projections, Ga1's p orbital along the axis of Vzz holds 0.61 electrons, and the two across it 0.65 each on average; Ga2's p orbital along the axis of Vzz holds 0.61 electrons, and the two across it 0.65 each on average. These counts move charge from anions to cations, so they compare only between sites with like neighbours, and to about 0.03 electron. In our tests an imbalance of under 0.2 electron followed the gradient poorly.", "The remaining notes are on the crystal's structure and ground state.", "Only estimates put some other structures of this formula higher, so one may still be lower. They rest partly on a stored DFT result in the DFT code's r²SCAN, shifted by a fit to the scale of the DFT code's r²SCAN+rVV10, and partly on a structure that a learned potential relaxed, and DFT didn't.", "The ground state's band edges weren't searched for again with spin–orbit coupling, so its gap with that may be too wide."]}, "run_times": {"this_property": ["r²SCAN+rVV10 single point with electric field gradients (32 atoms, 48 k-points): 46 s on 16 vCPUs (AMD EPYC).", "r²SCAN+rVV10 single point (32 atoms, 48 k-points): 62 s on 16 vCPUs (AMD EPYC).", "Together these used 29 vCPU-minutes."]}}